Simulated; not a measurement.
{"compound": "Al3(C4H9O)3Cl6", "formula": "C12H27Al3Cl6O3", "g_per_mol": 513.0, "ligands_with_charges_guessed_from_their_bond_lengths": {"C4H9O": "CCCC[O-], bound by 1 O to 2 metal atoms", "Cl": "[Cl-], bound by 1 Cl"}, "crystal": "The start is a measured structure (at 120 K, Zdenek Moravec et al., 2009, doi:10.1021/ic802251g; COD 4302990). Some of its sites were disordered, and only one of each was kept. As it's used here, it's in P-1 and is made of molecules, with 4 C12H27Al3Cl6O3 in a primitive cell.", "method": "Plane-wave PAW DFT in VASP 6.6.1, at 520 eV, without spin–orbit coupling. rev-vdW-DF2 relaxed the crystal, with its cell and in its starting symmetry unless a mode at Γ proved clearly unstable, and the free molecule. r²SCAN-D4, r²SCAN+rVV10 and, in all but the dearest crystals, PBE0-D4 are single points on those structures. The compound is taken to stay this crystal and to evaporate whole: melting, other crystal forms, the loss of a ligand and decomposition weren't calculated, so a value doesn't show that it can be sublimed. Each molecule is in a cube that keeps it over 9 Å from its images, with a dipole correction. The crystal's k-mesh is 2×1×1 for its energies, in a primitive cell of 8.4×15.9×18.4 Å, and repeats over at least 10.5 Å for its relaxation. PBE0's exact exchange is cut off at 7 Å in both phases. No other size of molecule was tried in the vapour. Its vibrations weren't calculated, so it has no vapour pressure, and the crystal's stability is untested.", "known_errors": ["In a check against measurements, rev-vdW-DF2 met our marks for enthalpies and temperatures, but missed our mark for changes between like compounds. They're mostly halides, carbonyls, cyclopentadienyls and β-diketonates, with no amide or alkoxide. Some vibrations, single points and gases' shapes were redone after its first scores.", "On 69 measured crystals the enthalpy's mean error was 13% in rev-vdW-DF2, 13% in r²SCAN-D4, 19% in r²SCAN+rVV10 and 11% in PBE0-D4, with biases of +8%, +3%, +17% and +3%. Part of that is the measurements', as two of one compound differ by 13% on average, in the 39 that have several. In rev-vdW-DF2 the change between 92 like pairs was off by 14 kJ/mol (81% of its mean size), with the right sign in 40 of the 53 changes of 10 kJ/mol or more.", "On 29, the kelvins at which a measured pressure is reached were off by 8%, 12%, 8% and 12%, in that order of methods, and the pressures by a mean 1.0, 1.6, 1.0 and 1.7 powers of ten. For the 16 metal-organics, hypothetical packings included, log10 of the calculated pressure over the measured one averaged +1.2, +1.9, +0.1 and +2.4, and 9 M(acac)3's entropies of sublimation were 12 to 20% too high, which r²SCAN+rVV10's high enthalpies offset.", "Hypothetical packings were off by 24% in 25 enthalpies and 15% in 6 temperatures, in rev-vdW-DF2. The worst temperature, ZrBr4's, was off by -44%.", "A second DFT program, our DFT code, repeated 44 early crystals' static energies on the same structures. It differed by a mean 1.5% in r²SCAN+rVV10, but was always lower in rev-vdW-DF2: by 4 to 7% for compounds with carbon, and by up to 18% for halides.", "In small crystals, 680 eV (six tested) or finer grids (five) moved the static energies by 0.6% at most. Another 3 Å on the least vacuum and the mesh's least repeat (eleven) moved them by up to 0.3%, or 2% in SbI3. A larger cell for the vibrations moved six crystals' entropies by up to 1.6%, and their lowest optical modes by up to 7%, but in 39 whose first cell had forces of over 0.04 eV/Å it moved the entropy by up to 6%, and in 17 of those a low mode by 10 to 58%. ", "For a random 30 early molecules of over 35 atoms, a longer search of the gas's shapes, from another seed, gained at most 0.6 kJ/mol (0.3% of the static energy). "], "spin": {"net_unpaired_electrons": "0", "about": "No other spin of the crystal's own molecule was calculated. The monomer's spin was chosen separately."}, "sublimation": [{"change": "Al3(C4H9O)3Cl6, crystal → Al3(C4H9O)3Cl6, gas", "static_energy_kJ_per_mol": {"rev-vdW-DF2": 155.9, "r²SCAN-D4": 135.2, "r²SCAN+rVV10": 155.6, "PBE0-D4": 135.8, "range": "20.7 kJ/mol, 14% of their mean size"}, "enthalpy_at_298_K_kJ_per_mol_guessed_as_2RT_less": {"rev-vdW-DF2": 150.9, "r²SCAN-D4": 130.2, "r²SCAN+rVV10": 150.7, "PBE0-D4": 130.9, "range": "20.7 kJ/mol, 15% of their mean size"}}, {"change": "1/3 Al3(C4H9O)3Cl6, crystal → AlC4Cl2H9O (the monomer), gas", "static_energy_kJ_per_mol": {"rev-vdW-DF2": 214.8, "r²SCAN-D4": 220.4, "r²SCAN+rVV10": 230.2, "PBE0-D4": 218.6, "range": "15.4 kJ/mol, 7% of their mean size"}, "enthalpy_at_298_K_kJ_per_mol_guessed_as_2RT_less": {"rev-vdW-DF2": 209.9, "r²SCAN-D4": 215.5, "r²SCAN+rVV10": 225.2, "PBE0-D4": 213.7, "range": "15.3 kJ/mol, 7% of their mean size"}}], "parts_of_the_first_static_energy_kJ_per_mol": {"parting_the_rigid_molecules_in_rev-vdW-DF2": 162.6, "their_relaxing_in_the_gas_in_rev-vdW-DF2": -6.7, "the_D4_term_of_r²SCAN-D4": 84.1, "the_D4_term_of_PBE0-D4": 141.6}, "in_rev-vdW-DF2": {"mean_bonds_Å": {"measured": {"Al–Cl": 2.099, "Al–O": 1.806}, "relaxed_crystal": {"Al–Cl": 2.119, "Al–O": 1.825}, "gas": {"Al–Cl": 2.114, "Al–O": 1.83}}, "crystal": {"density_g_per_cm3": 1.458, "short_contacts_between_molecules_Å": {"H···H": 2.09, "Cl···H": 2.74, "C···H": 2.77, "Cl···Al": 3.99}, "space_group": "P-1", "hall_symbol": "-P 1", "cell_Å_and_degrees": [8.361, 15.856, 18.36, 100.193, 98.022, 98.12], "fractional_sites": "Cl 0.4463 0.5584 0.3210; Cl 0.5067 0.3774 0.1872; Cl 0.7890 0.2558 0.2659; Cl 0.1060 0.3947 0.4004; Cl 0.0742 0.6325 0.3591; Cl 0.0790 0.6028 0.1608; Cl 0.9157 0.0930 0.1139; Cl 0.2272 0.2075 0.2642; Cl 0.9309 0.8391 0.1250; Cl 0.9081 0.8368 0.3176; Cl 0.5595 0.9125 0.1700; Cl 0.5016 0.0690 0.3241; Al 0.6143 0.4878 0.2712; Al 0.9072 0.3846 0.3125; Al 0.9741 0.5599 0.2495; Al 0.1049 0.0854 0.2009; Al 0.0253 0.8962 0.2396; Al 0.3906 0.9731 0.2281; O 0.7618 0.4558 0.3397; O 0.7549 0.5616 0.2342; O 0.9793 0.4447 0.2441; O 0.0272 0.0131 0.2597; O 0.2483 0.0172 0.1657; O 0.2438 0.8917 0.2543; C 0.4693 0.2947 0.4640; C 0.3677 0.6256 0.0253; C 0.1674 0.3753 0.0263; C 0.7671 0.4859 0.4225; C 0.6911 0.6312 0.1998; C 0.0735 0.3983 0.1908; C 0.5255 0.3706 0.4276; C 0.4910 0.6630 0.0973; C 0.0529 0.3131 0.0587; C 0.7053 0.4103 0.4569; C 0.5681 0.5923 0.1291; C 0.9622 0.3597 0.1166; C 0.9374 0.1911 0.4648; C 0.5516 0.1828 0.0458; C 0.5691 0.8998 0.4651; C 0.9473 0.0528 0.3224; C 0.2386 0.9949 0.0820; C 0.2952 0.8093 0.2699; C 0.9781 0.0998 0.4632; C 0.4892 0.1070 0.0810; C 0.4098 0.8693 0.4089; C 0.0611 0.0664 0.3968; C 0.3066 0.0737 0.0530; C 0.4423 0.8276 0.3319; H 0.3393 0.2671 0.4426; H 0.4849 0.3155 0.5256; H 0.5410 0.2422 0.4518; H 0.3049 0.6763 0.0066; H 0.2737 0.5739 0.0341; H 0.4286 0.5978 0.9794; H 0.2664 0.4152 0.0698; H 0.0989 0.4193 0.9994; H 0.2250 0.3387 0.9834; H 0.6906 0.5369 0.4283; H 0.8950 0.5153 0.4458; H 0.7972 0.6728 0.1880; H 0.6366 0.6698 0.2427; H 0.1212 0.3479 0.2175; H 0.1782 0.4462 0.1861; H 0.5059 0.3474 0.3660; H 0.4492 0.4216 0.4379; H 0.5875 0.7126 0.0872; H 0.4291 0.6971 0.1401; H 0.1220 0.2682 0.0844; H 0.9612 0.2716 0.0125; H 0.7839 0.3599 0.4489; H 0.7238 0.4350 0.5183; H 0.6288 0.5557 0.0871; H 0.4696 0.5453 0.1414; H 0.9091 0.4120 0.0945; H 0.8598 0.3140 0.1271; H 0.8919 0.2148 0.5167; H 0.8432 0.1931 0.4170; H 0.0471 0.2377 0.4627; H 0.6837 0.2055 0.0654; H 0.4883 0.2383 0.0608; H 0.5302 0.1640 0.9840; H 0.5464 0.9242 0.5220; H 0.6470 0.9526 0.4480; H 0.6393 0.8463 0.4679; H 0.8323 0.0084 0.3204; H 0.9163 0.1141 0.3091; H 0.1089 0.9701 0.0585; H 0.3091 0.9418 0.0709; H 0.3203 0.7741 0.2166; H 0.1891 0.7718 0.2857; H 0.8655 0.0535 0.4623; H 0.0604 0.0995 0.5156; H 0.5581 0.0533 0.0680; H 0.5131 0.1279 0.1428; H 0.3257 0.8219 0.4291; H 0.3465 0.9252 0.4039; H 0.1728 0.1125 0.3962; H 0.0994 0.0039 0.4035; H 0.2828 0.0546 0.9910; H 0.2350 0.1263 0.0665; H 0.5459 0.8679 0.3160; H 0.4823 0.7644 0.3348"}, "gas": {"Al3(C4H9O)3Cl6": {"search": "The learned potential OrbMol-v2 relaxed 56 shaken starts, with any groups turned, and no other isomer tried. DFT relaxed the shape that it has in the crystal's start, and the potential's lowest. The second ended lower, by 1.8 kJ/mol.", "ligand_atoms_at_bonding_distance": "Al has 2 Cl and 2 O (×3)", "dipole_D": 2.31, "structure_Å": "Cl 0.086 -3.702 -0.679; Cl -2.254 -1.013 -1.149; Cl -0.583 2.036 -2.536; Cl 2.784 2.115 -1.436; Cl 2.834 -0.186 1.697; Cl 0.078 0.958 3.698; Al -0.361 -1.642 -0.463; Al 0.871 1.245 -1.223; Al 0.773 0.259 1.824; O 0.938 -0.587 -1.225; O -0.156 -1.222 1.306; O 0.294 1.424 0.503; C 2.934 -0.016 -4.657; C -4.393 -1.763 2.496; C -4.269 3.299 1.350; C 2.141 -1.280 -1.798; C -0.517 -2.234 2.336; C -0.483 2.654 0.827; C 1.651 -0.754 -4.275; C -2.918 -1.379 2.580; C -2.777 3.606 1.223; C 1.849 -1.814 -3.186; C -1.996 -2.562 2.283; C -1.959 2.346 0.930; H 3.694 -0.721 -5.032; H 3.370 0.529 -3.806; H 2.743 0.723 -5.449; H -5.043 -0.903 2.713; H -4.642 -2.561 3.214; H -4.646 -2.128 1.487; H -4.455 2.584 2.167; H -4.659 2.854 0.421; H -4.850 4.208 1.559; H 2.393 -2.085 -1.095; H 2.950 -0.538 -1.785; H -0.243 -1.797 3.308; H 0.108 -3.118 2.144; H -0.277 3.377 0.023; H -0.076 3.049 1.770; H 0.873 -0.034 -3.961; H 1.239 -1.254 -5.167; H -2.712 -0.572 1.858; H -2.683 -0.974 3.581; H -2.412 4.075 2.155; H -2.615 4.344 0.417; H 2.706 -2.462 -3.453; H 0.973 -2.482 -3.132; H -2.245 -3.000 1.299; H -2.164 -3.368 3.022; H -2.120 1.609 1.737; H -2.300 1.884 -0.013"}, "AlC4Cl2H9O (the monomer)": {"search": "The learned potential OrbMol-v2 relaxed 40 shaken starts, with its groups turned and its ligands swung about the metal. DFT relaxed the shape that it has in the crystal's start, and the potential's lowest. They ended within 0.3 kJ/mol.", "net_unpaired_electrons": 0, "ligand_atoms_at_bonding_distance": "Al has 2 Cl and 1 O", "dipole_D": 2.13, "structure_Å": "Cl 0.863 0.810 1.973; Cl -2.072 -1.246 1.508; Al -0.685 0.111 0.752; O -0.864 0.650 -0.832; C 2.583 -1.292 -2.840; C -0.011 1.408 -1.694; C 1.768 -0.418 -1.888; C 0.787 0.497 -2.619; H 3.277 -1.948 -2.293; H 3.179 -0.674 -3.530; H 1.925 -1.931 -3.450; H 0.679 2.038 -1.099; H -0.656 2.081 -2.284; H 1.213 -1.074 -1.191; H 2.446 0.194 -1.266; H 0.083 -0.108 -3.218; H 1.341 1.139 -3.328"}}}, "run_times": ["r²SCAN single point on a molecule, to choose its spin, in VASP, 2 runs (17 to 51 atoms): 42 to 93 s each on 16 vCPUs (AMD EPYC).", "rev-vdW-DF2 relaxation of a crystal and its cell in VASP (204 atoms): 2,073 s on 32 vCPUs (AMD EPYC).", "single points on a crystal, up to r²SCAN+rVV10, in VASP (204 atoms): 2,406 s on 32 vCPUs (AMD EPYC).", "single points on a crystal, up to PBE0, in VASP (204 atoms): 2,392 s on 32 vCPUs (AMD EPYC).", "rev-vdW-DF2 single point on a molecule in its crystal's shape, in VASP, 2 runs (51 atoms): 159 to 218 s each on 16 vCPUs (AMD EPYC).", "a search of a molecule's shapes, with the learned potential OrbMol-v2, 2 runs (17 to 51 atoms): 46 to 261 s each on 8 vCPUs (AMD EPYC, Intel Xeon).", "rev-vdW-DF2 relaxation of a molecule in VASP, 4 runs (17 to 51 atoms): 371 to 845 s each on 16 vCPUs (AMD EPYC, Intel Xeon).", "single points on a molecule, up to r²SCAN+rVV10, in VASP, 2 runs (17 to 51 atoms): 221 to 588 s each on 16 vCPUs (AMD EPYC).", "single points on a molecule, up to PBE0, in VASP, 2 runs (17 to 51 atoms): 105 to 786 s each on 16 vCPUs (AMD EPYC)."]}